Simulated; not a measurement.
{"film": "amorphous InGaZnO₄ (cooled at 3 K/ps)", "defect": "one added H", "method": "Plane-wave PAW DFT in VASP 6.6.1, with the potentials In_d, Ga_d_GW, Zn, O and H, at 450 eV, in a periodic amorphous cell of about 72 metal atoms, made self-consistent at the one k-point (¼, ¼, ¼). Each run begins with a rough one in PBEsol, which in a charged cell gives a BRMIX warning, as it starts from neutral atoms. Every run is a single point at a structure that r²SCAN relaxed in our DFT code, in a cell that a learned potential had quenched. A defect's structure is a minimum from a search about one site. It needn't be the lowest there, nor its charge the stable one. The cell has one defect for about 100 O, and a uniform background cancels any charge. Its O are matched to the perfect film's by the least movement, which also names any vacant site, and a distance from the defect is from the nearest of that site and its H. r²SCAN and LAK are meta-GGAs, and HSE06 is a screened hybrid. A shift is a core electron's binding energy, as XPS sees it, less its element's mean in the perfect cell. An initial-state shift has no hole, and is that of the depth of r²SCAN's 1s level, for the metals too. A shift with the hole comes from the cost in total energy of taking an electron from one atom's O 1s, In 3d, Ga 2p or Zn 2p shell and out of the cell, while the valence electrons relax, without spin, and the atoms and the other core electrons are held. That cost less the 1s level's depth is set against its mean over eight O, or two atoms of that metal, drawn at random from the perfect cell, and the difference is added to the initial-state shift. A defect's cell is aligned with the perfect one on the levels of the half of the atoms that lie furthest from the defect. The atoms described are any hydroxyl's O, the nearest metal to any H on metal and, where electrons are trapped, the nearby metal or pair of metals whose spheres gain most s electrons in r²SCAN. Beside an H, those must also match the metals that hold the electrons in our DFT code. If that leaves no O or no metal, the most changed one is added, which is that within 4 Å whose 1s level the defect moves most, up or down. In, Ga and Zn count as bonded to O within 2.65, 2.35 and 2.5 Å, and to H within 2.45, 2.2 and 2.25, and H to O within 1.3.", "film's_making": "The film is modelled by 8 cubic, periodic and stoichiometric cells of 168 atoms, with no surface and no hydrogen of their own. A learned potential cooled each from a melt, at 3 K/ps from 1,900 to 700 K, at no pressure. r²SCAN relaxed the cells to zero pressure, though a cube keeps a shear stress of about 1 GPa, and aged them: it put a vacancy (neutral, and +2) or a proton at each O, or a hydride beside each metal atom, relaxed, undid that and relaxed again, and kept any form that was over 0.04 eV lower with no O–O or metal–metal bond. A wider search can still find lower ones. A sputtered or ALD film isn't made so, and its structure may differ.", "known_errors": "An initial-state shift can have the wrong sign beside a defect: in our first 450 or so defects, r²SCAN's hole added 0.4 to 1.0 eV at a hydroxyl, and took 0.3 to 1.0 eV from a metal with trapped electrons, 0.2 ± 0.1 from a hydride's metal and 0.1 ± 0.2 from an O beside a vacancy. Beside a charged defect that was alone, with no free carriers, the shifts would be roughly 0.2 eV higher for each positive charge and lower for each negative one, which can be 100% of them, and that isn't added. The few drawn atoms leave the zero of the shifts with a hole unsure by about 0.04 eV, or 8% of a shift of 0.5 eV. In five defects' cells, a cutoff of 600 eV or four k-points moved r²SCAN's shifts by at most 0.01 eV, or 2% of their mean size. Between gases, such shifts were within about 5% of those of PySCF with all electrons, though each metal had only two or three gases. No larger cell was tried, and no second code has repeated a film.", "lab_check": "Against hydroxyls' measured O 1s shifts in eight crystalline hydroxides and oxyhydroxides, r²SCAN's were 14% (0.16 eV) off on average, mostly too small, which passes our bar of 25%. LAK's and HSE06's were 12% off. In amorphous InGaZnO₄, ZnGa₂O₄ and ZnAl₂O₄, seven separations of O 1s from a metal's line, less the same in that metal's own oxide, were 92% (0.23 eV) off in r²SCAN, which misses that bar, though the sources themselves scatter by 0.1 to 0.3 eV. The shifts of metal–metal bonds in GaSe and InSe had the right sign and were 33% too small, but are too few for a test. No shift at a vacancy or a hydride was checked.", "series": "XPS shifts: added H atoms in amorphous InGaZnO₄ (cooled at 3 K/ps)", "cell": {"name": "cell 4, site 108", "atoms_with_no_defect": "In24 Ga24 Zn24 O96", "side_Å": 12.76, "film's_density_g/cm³": 5.88}, "charge": "−1", "hydrogen_is": "a hydroxyl", "atoms_within_4_Å_of_the_defect_or_described_below,_by_their_numbers_in_this_cell,_xyz_in_Å": "H 168: 0.00 0.00 0.00; O 97: -0.82 -0.52 -0.22; O 108: 1.18 0.72 0.93; Ga 35: -2.36 0.51 -0.37; Zn 50: 2.18 -0.99 0.61; Ga 37: 0.17 0.68 2.43; O 124: -1.57 2.07 -0.87; Zn 69: -1.18 -2.39 -0.64; Zn 67: -0.08 1.93 -2.04; O 75: 2.55 -0.90 -1.29; O 85: -0.65 -0.99 2.78; O 167: -0.46 0.20 -3.06; O 122: 1.83 2.13 -1.48; O 158: 0.49 -2.94 -1.34; O 113: -3.28 0.21 1.15; O 137: -1.22 1.81 2.75; O 72: 1.73 -2.83 1.28; In 17: 2.39 2.60 0.62; Zn 68: -2.54 -1.27 2.21; O 96: -3.17 -0.10 -1.96; Ga 25: 3.13 0.77 -1.94; Ga 34: -1.98 -0.86 -3.11; Zn 70: 0.59 -2.51 2.80; Ga 47: -3.42 -2.93 -0.24", "about_this_form": ["In r²SCAN this form's highest filled level lies over the conduction edge or within 0.3 eV of it, so in a larger cell the band may take its electrons.", "Its H is bonded as at charge +1, and metals nearby trap the two further electrons. Except in Ga-rich films with no In, such forms nearly always lie over their site's form at +1 in HSE06, even with the Fermi level at the conduction edge.", "The film doesn't go back once this defect is undone, so its changes include a lasting rearrangement."], "atoms": [{"line": "O 1s of atom 97", "is": "a hydroxyl's O", "neighbours_(and_how_many_O_each_metal_has)": "Ga at 1.86 Å (4 O), Zn at 1.95 Å (2 O); H at 0.993 Å", "from_the_defect_Å": 0.99, "in_the_perfect_film": "Ga at 1.93 Å (4 O), Zn at 1.94 Å (4 O), Ga at 1.98 Å (4 O), Ga at 2.29 Å (5 O)", "moved_from_there_Å": 1.6, "initial-state_shift_in_r²SCAN_eV": 0.04, "of_which_the_change_from_the_perfect_film_eV": -0.52, "shift_with_the_hole_eV": {"r²SCAN": 0.61, "LAK": 0.7, "HSE06": 0.59}}, {"line": "Zn 2p of atom 69", "is": "a metal with a share of the trapped electrons", "neighbours": "O at 1.89 and 1.95 Å; nearest metal Ga at 2.34 Å", "from_the_defect_Å": 2.74, "in_the_perfect_film": "O at 1.94, 1.95, 2.03 and 2.09 Å; nearest metal Zn at 2.67 Å", "moved_from_there_Å": 1.37, "s_electrons_gained_in_r²SCAN": 0.16, "initial-state_shift_in_r²SCAN_eV": 0.64, "of_which_the_change_from_the_perfect_film_eV": 0.33, "shift_with_the_hole_eV": {"r²SCAN": -0.18, "LAK": -0.25, "HSE06": -0.27}}, {"line": "Ga 2p of atom 47", "is": "a metal with a share of the trapped electrons", "neighbours": "O at 1.82, 1.91 and 1.92 Å; nearest metal Zn at 2.34 Å", "from_the_defect_Å": 4.51, "in_the_perfect_film": "O at 1.82, 1.84, 1.84 and 1.93 Å; nearest metal Zn at 3.05 Å", "moved_from_there_Å": 0.11, "s_electrons_gained_in_r²SCAN": 0.12, "initial-state_shift_in_r²SCAN_eV": -0.63, "of_which_the_change_from_the_perfect_film_eV": -0.59, "shift_with_the_hole_eV": {"r²SCAN": -1.09, "LAK": -1.2, "HSE06": -1.18}}], "other_atoms_within_4_Å": {"columns": "the atom (and its neighbours), its distance from the defect in Å, its initial-state shift in r²SCAN, and the change in that from the perfect film, in eV", "rows": ["O 108 (InGaZn, was GaZn3) 1.67 -0.38 -0.67", "Ga 35 (4 O) 2.44 -0.21 -0.34", "Zn 50 (4 O) 2.47 -0.19 -0.38", "Ga 37 (4 O) 2.53 -0.48 -0.22", "O 124 (GaZn2) 2.74 -0.31 -0.19", "Zn 67 (4 O) 2.81 0.10 0.02", "O 75 (Ga2Zn) 2.99 -0.04 -0.08", "O 85 (GaZn3) 3.02 0.12 0.00", "O 167 (Ga2Zn) 3.11 0.65 0.15", "O 122 (InGaZn2) 3.17 0.22 -0.29", "O 158 (In2Zn, was In2GaZn) 3.27 -0.58 -0.34", "O 113 (GaZn2) 3.48 -0.24 -0.18", "O 137 (Ga2Zn) 3.51 -0.50 -0.11", "O 72 (InZn3) 3.56 -0.12 -0.15", "In 17 (6 O, was 5 O) 3.59 0.12 -0.38", "Zn 68 (4 O) 3.60 -0.26 -0.03", "O 96 (Ga3) 3.73 0.71 0.37", "Ga 25 (5 O) 3.76 -0.17 -0.18", "Ga 34 (4 O, was 5 O) 3.78 0.46 0.14", "Zn 70 (4 O) 3.81 -0.10 -0.07"]}, "initial-state_shifts_in_r²SCAN_of_the_cell's_95_O_other_than_a_hydroxyl's": {"mean_change_from_the_perfect_film_of_the_11_within_4_Å_eV": -0.14, "greatest_eV": {"here": 0.95, "at_the_same_sites_in_the_perfect_film": 0.93}, "number_over_+0.8_eV": {"here": 2, "at_the_same_sites_in_the_perfect_film": 2}}, "rough_addition_to_the_shifts_beside_the_defect_if_it_were_alone,_with_no_background_or_free_carriers,_as_a_point_charge_in_the_film's_calculated_static_permittivity_eV": -0.21, "mean_seconds_for_one_hole_on_16_vCPUs,_with_the_last_two_starting_from_r²SCAN's_orbitals": {"the start in PBEsol": 263, "r²SCAN": 457, "LAK": 488, "HSE06": 2703}, "run_times": ["r²SCAN ground state, with core levels and field gradients, in VASP, 2 runs (168 to 169 atoms): 526 to 926 s each on 16 vCPUs (AMD EPYC, Intel Xeon).", "single points with a core hole in r²SCAN, then LAK, then HSE06, in VASP, 3 runs (169 atoms): 3,390 to 4,848 s each on 16 vCPUs (AMD EPYC, Intel Xeon).", "LAK ground state, with core levels and field gradients, in VASP (169 atoms): 618 s on 16 vCPUs (Intel Xeon).", "HSE06 ground state, with core levels and field gradients, in VASP (169 atoms): 3,218 s on 16 vCPUs (AMD EPYC)."]}